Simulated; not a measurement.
{"formula": "CuGaTe2", "space_group": "I-42d", "property": "the elastic constants, and the bulk, shear and Young's moduli, in a hybrid", "method": {"name": "small strains in a hybrid, starting from the crystal as relaxed in r²SCANh", "program": "dft", "run_in": "r²SCANh", "as_run": ["The DFT code strained the relaxed crystal in r²SCANh. Its stresses are corrected for a coarse k-mesh by runs of r²SCAN."], "in_general": "The crystal is strained slightly along each independent direction, in the hybrid that relaxed it and its own magnetic order. Each cell's atoms are relaxed on a coarse k-mesh, and r²SCAN's change of stress on a fine one corrects for that, except in a magnetic or correlated insulator, or where a strain nearly closes r²SCAN's gap. The moduli are Hill's means at 0 K. The DFT code relaxes the crystal and each strained cell's atoms, and gives the stresses. Our own scripts combine them and fit the constants."}, "notes": ["The DFT code strained the relaxed crystal in r²SCANh. Its stresses are corrected for a coarse k-mesh by runs of r²SCAN."], "values": {"bulk_modulus_in_GPa": 55, "shear_modulus_in_GPa": 29, "Young's_modulus_in_GPa": 73}, "structure": {"cell": {"a": 6.035, "c": 11.967}, "sites": [["Cu", "4a", 0, 0, 0], ["Ga", "4b", 0, 0, 0.5], ["Te", "8d", 0.2413, 0.25, 0.125]], "relaxed_in": "r²SCANh", "starting_structure": "a calculated one from the Materials Project"}, "notes_on_the_results": {"notes": ["Elastic constants in GPa (atoms relaxed under strains of about 1%, x along a and y in the plane of a and b): C₁₁ = 80.2, C₁₂ = 42.3, C₁₃ = 43.2, C₃₃ = 80.1, C₄₄ = 38.5, C₆₆ = 38.3.", "A polycrystal, by Hill's mean: bulk modulus 55.3 GPa, shear modulus 28.7 GPa, Young's modulus 73.5 GPa, Poisson's ratio 0.28.", "Held at the hybrid's lattice and not its own, and with its atoms relaxed, r²SCAN gives a bulk modulus of 55.4 GPa and a shear modulus of 28.3 GPa."]}, "run_times": {"this_calculation": ["r²SCAN relaxation in a fixed cell for the elastic constants, 5 runs (8 atoms, 245 k-points): from 9 s (3 steps) to 42 s (4 steps) on 16 vCPUs, summing to 2.1 min.", "r²SCANh relaxation in a fixed cell for the elastic constants, 4 runs (8 atoms, 75 k-points, 3 steps): 24 to 71 s each on 16 vCPUs, summing to 2.8 min.", "r²SCAN single point for the elastic constants, 8 runs (8 atoms): from 9 s (75 k-points) to 25 s (245 k-points) on 4 vCPUs (AMD EPYC), summing to 2.1 min.", "Together these used 87 vCPU-minutes."]}}